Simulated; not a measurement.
{"formula": "CsMgH3", "space_group": "R-3m", "property": "self-trapping of a carrier as a small polaron", "of": {"carrier": "electron"}, "method": {"name": "r²SCAN supercell at one k-point, searched from several distortions in PBEsol, with the carrier's self-interaction avoided by taking its energy from an orbital of the distorted, neutral cell and its forces from a run with a twentieth of it, and corrected for the cell's size", "program": "VASP 6.6.1, with our DFT code for the permittivities, and pydefect 0.10.1 for the correction", "known_error": "In 34 cases in oxides and halides, of which only three were free holes, it agreed with measurement on whether a carrier traps itself."}, "notes": ["A starting distortion around a single atom was calculated for Mg and Cs, and for no other element.", "The remaining notes are on the crystal's structure and ground state.", "The measured crystal that matches it was made under high pressure, and may be only metastable at normal pressure.", "The gap in r²SCAN is typically 20 to 30% too narrow, by our tests."], "caution": "Some of these results are doubtful; see the notes after them.", "structure": {"cell": {"a": 6.232, "c": 22.249}, "sites": [["Cs", "3a", 0, 0, 0], ["Cs", "6c", 0, 0, 0.2132], ["Mg", "3b", 0, 0, 0.5], ["Mg", "6c", 0, 0, 0.3791], ["H", "9e", 0.5, 0, 0], ["H", "18h", 0.1362, 0.8638, 0.5591]], "relaxed_in": "r²SCAN", "starting_structure": "a measured one, of the deuterated compound, from the Crystallography Open Database"}, "values": {"trapping_energy_eV": 0.0}, "ground_state": {"method": "r²SCAN", "program": "our DFT code", "energy_above_hull_meV_per_atom": 0, "magnetic_order": "none"}, "notes_on_the_results": {"notes": ["The supercell has 60 atoms, and its images lie 10.3 Å apart. In that cell, at one mean-value k-point, away from Γ, VASP relaxed five starting distortions with PBEsol, and then with r²SCAN the lowest that stayed localised and the likeliest that didn't. In r²SCAN, at that k-point, the undistorted cell's lowest empty orbital is 73% on Mg, 16% on H and 12% on Cs, counting only what lies within spheres about the atoms, which would miss much of it if it is s-like. The electron's level is the energy of the lowest empty orbital of the distorted, neutral cell.", "A localised electron is only metastable, and costs 0.41 eV more than a free one at the conduction-band bottom. So the trapping energy is given as 0. Its level lies 0.49 eV below that edge, and the distortion costs 0.90 eV.", "35% of its orbital is on one Mg, with 12% in all on two more Mg nearby. The first Mg's 6 bonds to H, of 2.01 to 2.07 Å, lengthen by between 0.00 and 0.33 Å.", "These energies already include pydefect's correction for the cell's small size, mostly for the ions' polarisation beyond it. It lowers the electron's energy by 0.34 eV and deepens its level by 0.65 eV, but those parts depend on the supercell, and only the totals belong to the crystal. The correction uses a high-frequency permittivity of 3.4, and a static permittivity of 7.9.", "Another form of this crystal is 3 meV per atom lower, so this one may be unstable to a distortion that this supercell can't hold."]}, "run_times": {"this_property": ["Our DFT code, r²SCAN single point (15 atoms, 49 k-points): 6 s on 4 vCPUs (Intel Xeon).", "Our DFT code, r²SCAN DFPT Γ-point phonons, permittivity and Born charges with their ground state (15 atoms, 49 k-points, further k-points of its own for the field's response): 17 s on 16 vCPUs (AMD EPYC).", "pydefect, finite-size charge corrections, 3 runs: 5 s each on 4 vCPUs (Intel Xeon), summing to 15 s."]}}